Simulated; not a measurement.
{"material": "amorphous SiO₂/largely crystalline HfO₂ with an oxide layer of 75% P and 25% Ge", "family": "dipole layers between amorphous silica and largely crystalline hafnia", "design": {"dopant": "P", "codopant": "Ge", "share": 25}, "added_cations_1e14_per_cm2": {"Ge": 1.81, "P": 5.44}, "method": "Learned potentials made this structure. NEP89 quenched the two films, and PET-MAD relaxed them, and then, with every mass set to 25 u, melted the middle of the stack at 5000 K, held it at 3200 K for 4.5 ps, cooled it to 1400 K in 9 ps and then to 100 K, and relaxed it. r²SCAN at 500 eV (PAW, Γ point, dipole correction) then relaxed it for up to 12 steps, towards 0.12 eV/Å. Atoms tagged 0 stayed where the potentials put them, and those tagged 2 moved as one body. The undoped stacks' and crystalline oxides' values were calculated beforehand in the DFT code, with the same PAW files. A threshold shift is the vacuum step of a blank, which is the same stack with a layer of HfO₂, less this stack's. In trials with P alone, no chain of bonds joined the silica to the hafnia in 3 of 16 cells. The shift of such a cell is that of two separate faces with the oxide between them, and not of a bonded gate stack.", "check_against_measurements": "This method missed its check: for six elements, differences between mean shifts were 0.32 V off, where 0.25 was allowed and predicting no change gives 0.44. That supports a large change's direction, and not its size. The other quantities are unchecked. No measured shift was compared for Ge. No measured shift was compared for P.", "limits": "There is no silicon channel, gate metal or fixed charge, and the layer was put at the interface by hand. The potentials have no explicit long-range electrostatics. PET-MAD's energies favour large dipoles more than r²SCAN's do, so it probably exaggerates differences between layers. The slab's free faces can set its gap. The melt's height is fixed by an assumed volume for each oxide, which the added thickness mostly repeats.", "note": "This is one small glass. Its step scatters from glass to glass by 0.6 to 1.2 V, depending on the layer, so only the mean of many is a prediction. A state's shares are as the DFT code divides it among the atoms, and another division would give other shares.", "zero_of_the_shifts": "The blank only adds HfO₂ to HfO₂, which should shift nothing, yet its vacuum step lies 0.26 ± 0.05 V from that of the stack with no layer, for an unknown cause. So the zero of these shifts is unsure by about that much, and those from the blank were mostly more negative than the measured ones. This layer's mean shift is negative from the blank and positive from the stack with no layer, so the calculation doesn't show which way it moves a threshold.", "threshold_shift_of_all_cells_V": {"mean": -0.185, "standard_error": 0.107, "cells": 119, "mean_from_the_stack_with_no_layer": 0.08}, "r2SCAN": {"vacuum_step_hafnia_less_silica_eV": 0.016, "slab_gap_eV": 3.353, "highest_filled_state_shares": {"O": 0.96, "Si": 0.0, "Hf": 0.04, "P": 0.0, "Ge": 0.0}, "lowest_empty_state_shares": {"O": 0.57, "Si": 0.07, "Hf": 0.02, "P": 0.05, "Ge": 0.3}, "threshold_shift_V": -1.661, "largest_force_left_eV_per_angstrom": 0.048, "dopants": {"Ge": {"effective_coordination_number": 3.98, "oxygen_bond_angstrom": 1.759, "share_of_its_oxygens_on_Si": 0.12, "share_of_its_oxygens_on_Hf": 0.38}, "P": {"effective_coordination_number": 3.91, "oxygen_bond_angstrom": 1.538, "share_of_its_oxygens_on_Si": 0.21, "share_of_its_oxygens_on_Hf": 0.58}}, "Si_O_Si_bridges": 45, "oxygens_on_one_Si": 6, "O_O_bonds": 0}, "structure_from_the_learned_potentials": {"cell_angstrom": [10.5, 10.5, 30.0], "elements": "O O O O O O Si Si Si O O O Si O Si Si Si Si O O O O O Si O O O Si O O Si O O O Si O O O Si O O Si O O O O O Si Si O Si O O O O O Si O O Si O Si O Si Si Si O O Si O O O O Hf Hf O Hf Hf O O Hf O O O Hf O O O O O O O Hf O Hf O O O O O Hf Hf O O O Hf Hf Hf O Hf O Hf O O O Hf O Hf O O O O O Hf O O O O O Hf O O Hf O Hf O O O Hf O O Hf Hf O O P P O O O O O P O O Ge P O O O O P O O P Ge O O O O O", "tags": "110011000000110100011000011101011011011011000001000010111000010101010111122221121222212121222121212221222112111121121212212111122212111111112212111111111111111111111111111", "positions_angstrom": [[10.453, 5.628, 12.701], [3.504, 5.5, 10.946], [2.245, 6.961, 5.951], [9.739, 0.756, 5.164], [1.194, 1.282, 11.11], [7.082, 10.254, 10.096], [4.377, 3.445, 6.732], [8.325, 4.834, 6.513], [2.793, 5.748, 6.879], [3.972, 4.904, 6.1], [1.731, 2.239, 8.803], [9.006, 8.667, 5.492], [4.198, 9.146, 11.116], [3.138, 9.596, 12.209], [6.05, 4.673, 8.741], [7.659, 0.503, 11.4], [5.438, 9.182, 6.569], [8.047, 7.608, 6.289], [8.058, 1.578, 6.935], [3.07, 3.01, 10.908], [3.682, 7.945, 10.209], [2.16, 9.079, 7.702], [0.265, 2.458, 6.741], [9.608, 6.411, 8.524], [4.755, 3.789, 8.293], [6.935, 3.836, 9.78], [1.696, 7.565, 13.026], [0.214, 0.02, 11.07], [3.973, 8.956, 5.893], [8.377, 4.254, 11.822], [6.451, 1.424, 6.813], [7.053, 1.968, 11.661], [3.027, 3.984, 13.281], [10.213, 9.863, 7.372], [9.821, 4.895, 11.34], [0.435, 3.799, 10.783], [1.187, 9.284, 5.294], [5.554, 6.058, 9.417], [3.812, 4.128, 11.806], [9.506, 5.06, 7.625], [9.552, 5.959, 10.107], [0.614, 6.644, 13.781], [5.422, 9.258, 8.212], [1.712, 4.614, 7.351], [3.032, 2.526, 6.619], [6.487, 8.022, 6.162], [5.645, 2.652, 6.101], [3.991, 6.457, 9.693], [9.346, 2.083, 6.075], [3.34, 6.514, 8.192], [2.411, 8.58, 6.166], [6.914, 4.845, 7.36], [7.276, 10.107, 12.727], [8.411, 7.38, 7.898], [0.509, 9.554, 9.806], [9.225, 0.594, 11.15], [1.577, 2.655, 10.385], [0.404, 7.352, 8.295], [8.251, 6.157, 5.576], [1.647, 2.975, 7.373], [6.047, 0.08, 6.009], [1.85, 9.162, 13.04], [5.942, 1.275, 8.346], [6.949, 3.556, 11.37], [10.173, 9.781, 5.75], [5.742, 10.46, 9.226], [8.738, 3.546, 5.591], [4.518, 10.491, 10.281], [0.667, 8.96, 8.315], [5.45, 3.98, 11.955], [0.478, 9.682, 12.411], [2.107, 9.731, 14.555], [8.833, 4.365, 21.218], [2.08, 4.373, 23.303], [9.077, 4.366, 23.309], [0.328, 0.231, 23.012], [0.334, 6.956, 24.405], [7.413, 5.754, 20.705], [0.399, 9.509, 18.897], [7.331, 5.482, 23.024], [1.842, 8.738, 17.568], [7.331, 0.232, 23.018], [5.583, 5.812, 24.836], [0.313, 2.953, 22.82], [3.83, 1.703, 24.404], [8.67, 7.261, 20.371], [2.078, 0.563, 24.821], [0.849, 6.628, 19.965], [5.577, 3.001, 24.789], [2.234, 3.975, 20.962], [2.088, 8.256, 24.768], [3.847, 8.205, 22.816], [0.325, 1.704, 24.403], [5.814, 6.418, 17.332], [3.838, 6.958, 24.404], [10.055, 2.034, 17.061], [9.084, 8.253, 24.781], [6.731, 5.463, 15.144], [2.084, 5.816, 24.827], [2.072, 3.003, 24.77], [5.584, 9.618, 23.3], [1.797, 5.068, 19.39], [9.08, 0.558, 24.829], [3.833, 0.232, 23.01], [5.588, 8.254, 24.779], [9.506, 0.275, 18.109], [6.158, 7.333, 15.372], [5.583, 4.367, 23.312], [5.596, 8.552, 11.754], [0.206, 8.367, 20.701], [3.678, 5.605, 19.485], [4.614, 7.102, 18.745], [5.575, 0.558, 24.827], [1.911, 9.423, 21.235], [5.746, 4.27, 21.191], [7.328, 1.704, 24.411], [8.97, 1.664, 19.516], [9.079, 9.617, 23.302], [2.973, 8.397, 19.176], [9.086, 5.811, 24.833], [3.838, 2.954, 22.823], [0.287, 7.53, 16.953], [3.835, 5.48, 23.019], [7.752, 2.829, 20.429], [3.763, 9.184, 16.824], [3.546, 1.194, 20.369], [7.47, 4.539, 19.103], [9.071, 3.001, 24.787], [7.326, 2.951, 22.826], [2.082, 9.622, 23.296], [2.748, 1.651, 15.133], [0.33, 5.479, 23.018], [3.784, 9.828, 20.56], [0.862, 4.038, 17.879], [7.373, 8.923, 20.36], [6.044, 7.197, 20.133], [3.896, 3.162, 18.558], [9.114, 9.587, 21.194], [4.067, 3.106, 20.607], [5.677, 9.712, 21.236], [0.328, 8.204, 22.818], [7.336, 6.958, 24.411], [7.298, 4.914, 16.912], [7.337, 8.202, 22.821], [4.117, 6.737, 15.002], [5.1, 9.769, 17.31], [2.999, 6.03, 15.718], [10.025, 7.546, 14.614], [2.757, 6.666, 17.106], [7.946, 9.787, 18.715], [1.458, 0.094, 16.708], [1.639, 5.993, 14.93], [6.375, 8.877, 13.075], [5.074, 0.802, 17.168], [3.295, 4.496, 15.917], [2.435, 3.364, 14.825], [1.536, 0.555, 15.224], [9.384, 9.454, 16.295], [5.196, 9.388, 18.825], [9.245, 4.356, 16.561], [6.34, 3.196, 16.922], [10.463, 3.464, 16.767], [6.236, 9.085, 16.601], [8.283, 7.168, 16.394], [9.56, 7.952, 16.11], [5.334, 2.355, 18.026], [0.347, 1.05, 14.544], [5.384, 9.095, 14.184], [0.76, 3.566, 15.389], [6.022, 2.08, 19.642], [7.218, 7.696, 13.537]]}, "structure_after_r2SCAN": {"cell_angstrom": [10.5, 10.5, 30.0], "elements": "O O O O O O Si Si Si O O O Si O Si Si Si Si O O O O O Si O O O Si O O Si O O O Si O O O Si O O Si O O O O O Si Si O Si O O O O O Si O O Si O Si O Si Si Si O O Si O O O O Hf Hf O Hf Hf O O Hf O O O Hf O O O O O O O Hf O Hf O O O O O Hf Hf O O O Hf Hf Hf O Hf O Hf O O O Hf O Hf O O O O O Hf O O O O O Hf O O Hf O Hf O O O Hf O O Hf Hf O O P P O O O O O P O O Ge P O O O O P O O P Ge O O O O O", "tags": "110011000000110100011000011101011011011011000001000010111000010101010111122221121222212121222121212221222112111121121212212111122212111111112212111111111111111111111111111", "positions_angstrom": [[10.607, 5.524, 12.611], [3.551, 5.474, 10.92], [2.245, 6.961, 5.951], [9.739, 0.756, 5.164], [1.291, 1.251, 11.134], [7.203, 10.264, 10.005], [4.377, 3.445, 6.732], [8.325, 4.834, 6.513], [2.793, 5.748, 6.879], [3.972, 4.904, 6.1], [1.731, 2.239, 8.803], [9.006, 8.667, 5.492], [4.281, 9.118, 11.084], [3.273, 9.579, 12.217], [6.05, 4.673, 8.741], [7.743, 0.485, 11.347], [5.438, 9.182, 6.569], [8.047, 7.608, 6.289], [8.058, 1.578, 6.935], [3.154, 2.984, 10.806], [3.678, 7.945, 10.191], [2.16, 9.079, 7.702], [0.265, 2.458, 6.741], [9.608, 6.411, 8.524], [4.755, 3.789, 8.293], [6.983, 3.843, 9.74], [1.892, 7.444, 12.87], [0.308, -0.01, 11.099], [3.973, 8.956, 5.893], [8.451, 4.22, 11.78], [6.451, 1.424, 6.813], [7.126, 1.947, 11.579], [3.133, 3.863, 13.177], [10.213, 9.863, 7.372], [9.892, 4.844, 11.293], [0.483, 3.748, 10.718], [1.187, 9.284, 5.294], [5.569, 6.067, 9.399], [3.895, 4.081, 11.73], [9.506, 5.06, 7.625], [9.591, 5.938, 10.093], [0.833, 6.516, 13.654], [5.422, 9.258, 8.212], [1.712, 4.614, 7.351], [3.032, 2.526, 6.619], [6.487, 8.022, 6.162], [5.645, 2.652, 6.101], [4.006, 6.457, 9.683], [9.346, 2.083, 6.075], [3.34, 6.514, 8.192], [2.411, 8.58, 6.166], [6.914, 4.845, 7.36], [7.295, 10.08, 12.636], [8.411, 7.38, 7.898], [0.541, 9.563, 9.795], [9.32, 0.56, 11.202], [1.637, 2.619, 10.379], [0.404, 7.352, 8.295], [8.251, 6.157, 5.576], [1.647, 2.975, 7.373], [6.047, 0.08, 6.009], [1.986, 9.04, 12.99], [5.942, 1.275, 8.346], [7.026, 3.538, 11.326], [10.173, 9.781, 5.75], [5.809, 10.451, 9.217], [8.738, 3.546, 5.591], [4.618, 10.488, 10.3], [0.667, 8.96, 8.315], [5.527, 3.962, 11.89], [0.614, 9.578, 12.377], [2.217, 9.516, 14.541], [9.188, 4.099, 20.949], [2.477, 4.075, 23.054], [9.474, 4.069, 23.06], [0.726, -0.066, 22.762], [0.731, 6.658, 24.155], [7.815, 5.535, 20.474], [0.736, 9.283, 18.716], [7.728, 5.184, 22.775], [2.139, 8.545, 17.385], [7.728, -0.065, 22.769], [5.98, 5.515, 24.586], [0.71, 2.655, 22.571], [4.227, 1.406, 24.155], [9.089, 7.009, 20.136], [2.476, 0.266, 24.572], [1.283, 6.384, 19.677], [5.974, 2.703, 24.539], [2.609, 3.765, 20.729], [2.486, 7.958, 24.518], [4.244, 7.908, 22.567], [0.722, 1.407, 24.154], [6.08, 6.244, 17.071], [4.235, 6.661, 24.154], [10.219, 1.9, 16.882], [9.481, 7.956, 24.532], [7.047, 5.318, 14.892], [2.481, 5.519, 24.578], [2.469, 2.705, 24.521], [5.981, 9.32, 23.05], [2.215, 4.817, 19.122], [9.477, 0.26, 24.58], [4.23, -0.065, 22.76], [5.985, 7.957, 24.53], [9.848, 0.082, 17.939], [6.405, 7.137, 15.154], [5.98, 4.07, 23.063], [5.711, 8.473, 11.588], [0.604, 8.091, 20.475], [4.1, 5.386, 19.265], [4.964, 6.92, 18.55], [5.972, 0.26, 24.578], [2.305, 9.157, 20.993], [6.145, 3.981, 20.953], [7.725, 1.407, 24.162], [9.253, 1.417, 19.355], [9.476, 9.32, 23.053], [3.317, 8.186, 18.938], [9.484, 5.513, 24.584], [4.235, 2.656, 22.574], [0.546, 7.37, 16.754], [4.232, 5.182, 22.77], [8.031, 2.604, 20.23], [4.004, 9.072, 16.58], [3.904, 0.976, 20.155], [7.773, 4.366, 18.849], [9.468, 2.704, 24.538], [7.723, 2.653, 22.577], [2.479, 9.324, 23.047], [2.964, 1.468, 15.019], [0.727, 5.181, 22.769], [4.162, 9.622, 20.341], [1.119, 3.841, 17.681], [7.785, 8.684, 20.148], [6.459, 6.985, 19.853], [4.089, 2.939, 18.33], [9.521, 9.326, 20.96], [4.428, 2.876, 20.39], [6.07, 9.46, 20.983], [0.725, 7.906, 22.569], [7.733, 6.66, 24.161], [7.536, 4.738, 16.703], [7.734, 7.905, 22.572], [4.358, 6.502, 14.793], [5.362, 9.614, 17.06], [3.238, 5.836, 15.543], [10.251, 7.443, 14.44], [3.035, 6.476, 16.929], [8.3, 9.546, 18.493], [1.656, 0.0, 16.653], [1.868, 5.854, 14.775], [6.494, 8.77, 12.916], [5.379, 0.643, 16.877], [3.501, 4.305, 15.77], [2.612, 3.174, 14.705], [1.725, 0.406, 15.158], [9.668, 9.326, 16.108], [5.479, 9.258, 18.571], [9.488, 4.243, 16.392], [6.504, 3.082, 16.642], [10.67, 3.312, 16.597], [6.486, 8.908, 16.357], [8.533, 7.047, 16.214], [9.812, 7.823, 15.944], [5.548, 2.189, 17.752], [0.569, 0.919, 14.435], [5.492, 8.882, 14.021], [0.945, 3.417, 15.208], [6.316, 1.922, 19.325], [7.422, 7.628, 13.284]]}, "run_times": ["melt and quench of 2 cells with the learned potential PET-MAD, 64 runs (171 atoms): 2,592 to 8,457 s each on 4 vCPUs (AMD EPYC, Intel Xeon).", "r²SCAN relaxation, 127 runs (171 atoms): 116 to 1,870 s each on 16 vCPUs (AMD EPYC, Intel Xeon).", "HSE06 single point, 4 runs (171 atoms): 499 to 594 s each on 16 vCPUs (AMD EPYC)."]}